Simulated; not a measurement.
{"material": "Im-3m Ta(110) on Fm-3m NbC(100)", "family": "joints between two conductors", "design": {"substrate": "NbC", "film": "Ta", "fit": 1}, "method": "One abrupt interface between two stoichiometric slabs in vacuum, at 0 K, with the film strained to the substrate. Indices are on the axes of each space group's standard setting. Each crystal was relaxed beforehand in r²SCAN+rVV10 in VASP. The learned potential PET-MAD ranked its faces and endings, and with D3 chose the arrangement, and but for magnetic metals and some other magnets set the film's thinning and inner displacements and each slab's far face, which DFT holds as they are. r²SCAN+rVV10 in our DFT code (PAW, 480 eV, dipole correction) relaxed up to 6 Å on each side of the interface, and the same atoms of each slab alone, for up to three pairs of endings. The values are those of the pair with the highest work of separation less the cost of its two cuts, which is the potential's less what the bare slabs gain in DFT.", "check_against_measurements": {"summary": "The works were compared with published values for 30 pairs. The 6 pairs of solid elements, whose values rest on estimated surface energies, were 0.27 J/m² off (root mean square), but the 24 of a metal on a carbide, nitride or boride, mostly measured as liquid drops and then raised by 28% (the median by which the solid metals' calculated surface energies exceed their liquids' measured surface tensions), were 1.3 J/m² too high on average, and their differences hardly beat predicting none (1.15 against 1.26 J/m²). The work functions of 41 faces, nearly all of elements, were 0.31 eV off, and 0.11 eV too low on average. Works between other compounds, and the distance, are unchecked. About a fifth of the library was added after this comparison: most of its magnets, ordered alloys and semimetals, every crystal of over 24 atoms, and those with Pr, Nd or a noble gas.", "properties": {"work of separation": {"bar": "missed, with an error in a change of 1.18 J/m², against a bar of 0.45 and 1.44 for predicting no change", "least_change_taken_as_resolved": "1.45 J/m²"}, "contact potential": {"bar": "missed, with an error in a change of 0.41 eV, against a bar of 0.30 and 0.82 for predicting no change", "least_change_taken_as_resolved": "0.45 eV"}}}, "warnings": ["Nothing tests how far the two crystals would react in time, or whether this interface could be grown. Other faces, endings or oxygen contents can give very different values."], "substrate": {"formula": "NbC", "space_group": "Fm-3m", "lattice_lengths_A": [4.475, 4.475, 4.475], "face": "(100)", "cells_in_the_ending": 1, "outer_planes_before_relaxing": "NbC, NbC at 2.2 Å", "on_the_relaxed_bare_face": "each element's outermost atom lies at a depth of 0.0 Å for C and 0.2 Å for Nb", "bare_work_function_eV": 3.76}, "film": {"formula": "Ta", "space_group": "Im-3m", "lattice_lengths_A": [3.294, 3.294, 3.294], "face": "(110)", "cells_in_the_ending": 1, "outer_planes_before_relaxing": "Ta, Ta at 2.3 Å", "note": "The lattice lengths are the unstrained crystal's, and the bare levels the strained film's.", "bare_work_function_eV": 5.01}, "fit": "4 cells of Ta(110) on 3 of NbC(100), with [001] along [011], in 30.0 Å² and 56 atoms; the film is strained by +1.9% and −3.9% in the plane and +1.7% along its normal", "values": {"work_of_separation_J_per_m2": 4.52, "shortest_distance_across_A": 2.17, "contact_potential_eV": 1.25}, "standard_errors": {}, "definitions": {"work_of_separation_J_per_m2": "The energy to part the interface into two relaxed slabs, with the film still strained.", "shortest_distance_across_A": "The shortest distance between an atom of the substrate and one of the film.", "contact_potential_eV": "The film's work function less the substrate's, on the bare faces that join."}, "search": ["the learned potential PET-MAD, with D3's dispersion, relaxed 32 placings, and has a work of separation of 4.55 J/m² for this one", "NbC ends, before relaxing and in one cell of its face, in NbC, NbC at 2.2 Å"], "other_endings": [], "bonding": "shortest distance across 2.17 Å (Ta–C, the film's atom first); contacts within 1.17 times their covalent radii and 0.7 Å of both atoms' shortest: Ta–C 23.3 per nm² at 2.17–2.37 Å, Ta–Nb 13.3 per nm² at 2.70–2.91 Å", "structure": {"cell_A": [[3.164, 0.0, 0.0], [0.0, 9.493, 0.0], [0.0, 0.0, 36.0]], "symbols": "Nb C Nb C Nb C Nb C Nb C Nb C Nb C Nb C Nb C Nb C Nb C Nb C Nb C Nb C Nb C Nb C Nb C Nb C Ta Ta Ta Ta Ta Ta Ta Ta Ta Ta Ta Ta Ta Ta Ta Ta Ta Ta Ta Ta", "substrate_atoms": 36, "positions_from_the_learned_potential_A": [[1.59, 1.58, 6.72], [0.0, 0.0, 6.5], [0.0, 9.49, 8.84], [1.58, 1.58, 8.79], [1.58, 1.58, 11.04], [0.0, 0.0, 11.04], [0.01, 9.49, 13.31], [1.59, 1.58, 13.25], [1.58, 1.59, 15.47], [0.0, 9.48, 15.47], [0.0, 0.05, 17.59], [1.59, 1.58, 17.75], [1.59, 4.75, 6.72], [0.0, 3.16, 6.5], [0.0, 3.16, 8.84], [1.58, 4.75, 8.79], [1.58, 4.75, 11.04], [0.0, 3.16, 11.04], [0.01, 3.17, 13.31], [1.59, 4.75, 13.31], [1.58, 4.78, 15.5], [0.0, 3.18, 15.47], [0.01, 3.12, 17.59], [1.59, 4.72, 18.5], [1.59, 7.91, 6.72], [0.0, 6.33, 6.5], [0.0, 6.33, 8.84], [1.58, 7.91, 8.79], [1.58, 7.91, 11.04], [0.0, 6.33, 11.04], [0.0, 6.34, 13.37], [1.59, 7.91, 13.31], [1.58, 7.88, 15.5], [0.0, 6.32, 15.62], [0.0, 6.33, 17.82], [1.58, 7.94, 18.5], [1.58, 1.58, 29.5], [0.0, 1.58, 27.25], [1.59, 1.58, 24.86], [0.0, 1.58, 22.43], [1.59, 1.59, 19.92], [1.58, 6.33, 29.5], [0.0, 6.33, 27.25], [1.59, 6.33, 24.86], [0.0, 6.33, 22.52], [1.59, 6.33, 20.21], [3.16, 3.95, 29.5], [1.58, 3.96, 27.25], [0.0, 3.96, 24.86], [1.58, 3.94, 22.5], [0.0, 4.06, 20.12], [3.16, 8.7, 29.5], [1.58, 8.7, 27.25], [0.0, 8.7, 24.86], [1.59, 8.72, 22.5], [0.01, 8.6, 20.12]], "relaxed_positions_A": [[1.59, 1.58, 6.72], [0.0, 0.0, 6.5], [0.0, 9.49, 8.84], [1.58, 1.58, 8.79], [1.58, 1.58, 11.04], [0.0, 0.0, 11.04], [0.0, 9.5, 13.28], [1.58, 1.58, 13.23], [1.58, 1.58, 15.44], [0.0, 9.48, 15.46], [0.0, 0.05, 17.57], [1.58, 1.58, 17.72], [1.59, 4.75, 6.72], [0.0, 3.16, 6.5], [0.0, 3.16, 8.84], [1.58, 4.75, 8.79], [1.58, 4.75, 11.04], [0.0, 3.16, 11.04], [0.0, 3.16, 13.28], [1.58, 4.75, 13.29], [1.58, 4.77, 15.46], [0.0, 3.17, 15.46], [0.0, 3.11, 17.57], [1.58, 4.74, 18.48], [1.59, 7.91, 6.72], [0.0, 6.33, 6.5], [0.0, 6.33, 8.84], [1.58, 7.91, 8.79], [1.58, 7.91, 11.04], [0.0, 6.33, 11.04], [0.0, 6.33, 13.33], [1.58, 7.91, 13.29], [1.58, 7.89, 15.47], [0.0, 6.33, 15.58], [0.0, 6.33, 17.76], [1.58, 7.92, 18.48], [1.58, 1.58, 29.49], [-0.0, 1.58, 27.24], [1.58, 1.58, 24.85], [0.0, 1.58, 22.41], [1.58, 1.58, 19.89], [1.58, 6.33, 29.49], [-0.0, 6.33, 27.24], [1.58, 6.33, 24.85], [0.0, 6.33, 22.53], [1.58, 6.33, 20.2], [3.16, 3.96, 29.49], [1.58, 3.96, 27.24], [0.0, 3.96, 24.85], [1.58, 3.93, 22.47], [0.0, 4.06, 20.1], [3.16, 8.7, 29.49], [1.58, 8.7, 27.24], [0.0, 8.7, 24.85], [1.58, 8.72, 22.47], [0.0, 8.6, 20.1]], "largest_force_eV_per_A": 0.03}, "run_times": ["structure search with the learned potential PET-MAD and D3 (56 atoms): 78 s on 16 vCPUs (AMD EPYC).", "r²SCAN+rVV10 relaxation of a slab in our DFT code, 3 runs (20 to 56 atoms): 35 to 154 s each on 16 vCPUs (AMD EPYC, Intel Xeon).", "r²SCAN+rVV10 single point of a slab in our DFT code, 3 runs (20 to 56 atoms): 14 to 114 s each on 16 vCPUs (AMD EPYC, Intel Xeon)."]}